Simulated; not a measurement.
{"formula": "Na6BeO4", "space_group": "P6_3mc", "property": "effective masses", "method": {"name": "r²SCAN without spin–orbit coupling or phonons, as the bare bands' conductivity masses, averaged over each edge's carriers at 300 K", "program": "The DFT code and BoltzTraP2 26.3.1", "known_error": "We have no test on bands as narrow as its holes', whose masses depend strongly on the functional, and whose real carriers often hop as small polarons, while in our tests the electrons' masses of 12 semiconductors were 8% off HSE06's."}, "notes": ["A carrier's mass is the harmonic mean over directions.", "The distance to the next band is the least at one k-point, among the states within 0.1 eV of the edge.", "Coordinates of k are in the reciprocal axes of the conventional cell.", "The remaining notes are on the crystal's structure and ground state.", "The gap in r²SCAN is typically 20 to 30% too narrow, by our tests."], "caution": "Some of these results are doubtful; see the notes after them.", "values": {"electron_mass_mₑ": 0.51, "electron_masses_by_direction_mₑ": {"in the ab plane": 0.48, "along c": 0.57}, "electron_density_of_states_mass_mₑ": 0.49, "effective_density_of_conduction_states_at_300_K_per_cm3": 8.7e+18, "conduction_bottom_at": "Γ", "distance_to_the_next_conduction_band_eV": 2.91, "hole_mass_mₑ": 19, "hole_masses_by_direction_mₑ": {"in the ab plane": 22, "along c": 14}, "hole_density_of_states_mass_mₑ": 37, "effective_density_of_valence_states_at_300_K_per_cm3": 5.7e+21, "valence_top_at": "M", "distance_to_the_next_valence_band_eV": 0.0}, "structure": {"cell": {"a": 7.203, "c": 5.677}, "sites": [["Na", "6c", 0.1448, 0.8552, 0], ["Na", "6c", 0.4672, 0.5328, 0.3223], ["Be", "2b", "1/3", "2/3", 0.716], ["O", "2b", "1/3", "2/3", 0.0134], ["O", "6c", 0.2018, 0.7982, 0.6157]], "relaxed_in": "r²SCAN", "starting_structure": "a calculated one from the Materials Project"}, "ground_state": {"method": "r²SCAN", "program": "dft", "energy_above_hull_meV_per_atom": 26, "magnetic_order": "none"}, "notes_on_the_results": {"notes": ["HSE06 puts the valence top near k = (0.5, 0, 0.25), so the holes' masses may differ from these."]}, "run_times": {"this_property": ["r²SCAN single point with band energies, 5 runs (22 atoms, 4×4×4 k-mesh): from 8 s (bands at 35 k-points) to 54 s (bands at 320 k-points) on 16 vCPUs (Intel Xeon), summing to 2.2 min.", "r²SCAN single point with band energies (22 atoms, 4×4×4 k-mesh, bands at 1 k-point): 16 s on 4 vCPUs (Intel Xeon).", "BoltzTraP2, band interpolation and Boltzmann transport (22 atoms, 11 bands, 220 irreducible k-points): 9 s on 4 vCPUs (AMD EPYC).", "Together these used 36 vCPU-minutes."]}}